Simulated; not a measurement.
{"formula": "Pt2SeS", "space_group": "P-4m2", "property": "relaxed structure and formation energy", "method": {"name": "r²SCAN", "program": "our DFT code", "known_error": "On compounds other than oxides and halides in our tests, it missed measured formation enthalpies by 0.06 eV per atom and volumes by 1.6% on average. Its competing phases and elements may have used one too. Put on one zero, their energies agreed within 0.13 meV per atom in nine of ten, but about one magnetic run in fifty ended in another state."}, "notes": ["A learned potential took the relaxation's first steps, and DFT finished it. No distortion of lower symmetry was looked for, except any that an order of spins or orbitals brings, so the crystal may be unstable against one.", "The values with spin–orbit coupling rest on a further run, with no atom moved. All the others leave it out. In our tests on six compounds, our DFT code and VASP differed by 0.01 eV per atom on average in the coupling's effect on the formation energy.", "The hull is built from a list of measured and predicted phases of these elements, in the same method. Most of those were relaxed by a learned potential and then loosely by DFT, which in a few left the potential's cell as it was.", "In our tests the cohesive energies of 22 transition metals missed by 0.4 eV per atom on average, and a compound carries its elements' errors in proportion.", "The formation energy is relative to fcc Pt, trigonal Se and orthorhombic S₈.", "Our list of phases has no other structure of this formula, so none was compared."], "caution": "Some of these results are doubtful; see the notes after them.", "values": {"formation_energy_eV_per_atom": -0.447, "energy_above_hull_meV_per_atom": 23, "cohesive_energy_eV_per_atom": 4.66, "band_gap_eV": 0.53, "gap_is_direct": true, "least_direct_gap_eV": 0.53, "density_g_per_cm3": 10.34, "volume_Å3_per_atom": 20.11, "magnetic_order": "none", "formation_energy_with_spin_orbit_eV_per_atom": -0.415, "band_gap_with_spin_orbit_eV": 0.45, "least_direct_gap_with_spin_orbit_eV": 0.45, "dimensions_of_bonding": 3, "is_polar": false, "nearest_neighbours_Å": {"Pt–S": 2.34, "Pt–Se": 2.42}, "neighbours": {"Pt": "2 S at 2.34 Å and 2 Se at 2.42 Å [PtS₂Se₂ square, angles 82 to 100°]", "Se": "4 Pt at 2.42 Å", "S": "4 Pt at 2.34 Å"}, "shortest_distances_of_other_pairs_Å": {"Pt–Pt": 3.58}, "lowest_mixture_of_other_formulas": [{"formula": "PtS", "space_group": "P4_2/mmc", "share_of_atoms": 0.5, "formation_energy_eV_per_atom": -0.546, "structure_is_from": "the Materials Project"}, {"formula": "Pt5Se4", "space_group": "P2_1/c", "share_of_atoms": 0.375, "formation_energy_eV_per_atom": -0.375, "structure_is_from": "the Materials Project"}, {"formula": "PtSe2", "space_group": "P-3m1", "share_of_atoms": 0.125, "formation_energy_eV_per_atom": -0.458, "structure_is_from": "the Materials Project"}], "energy_above_that_mixture_meV_per_atom": 23}, "structure": {"cell": {"a": 3.58, "c": 6.277}, "sites": [["Pt", "2g", 0, 0.5, 0.26], ["Se", "1a", 0, 0, 0], ["S", "1d", 0, 0, 0.5]], "relaxed_in": "r²SCAN", "before_relaxation": {"source": "a calculated one, made by putting other elements into a structure from the Materials Project or the Crystallography Open Database and relaxing it with the learned potential PET-OMat", "space_group": "P-4m2", "cell": {"a": 3.623, "c": 6.278}, "sites": [["Pt", "2g", 0, 0.5, 0.2604], ["Se", "1a", 0, 0, 0], ["S", "1d", 0, 0, 0.5]]}}, "notes_on_the_results": {"notes": ["With a gap as narrow as this crystal's, r²SCAN can put the wrong valley lowest, as it does in Ge.", "Through its 2 Se and 2 S, Pt shares edges with 2 Pt, and corners with 8 Pt (Pt–S/Se–Pt 114 to 117°).", "No moments survive from a start with parallel spins.", "The band gap is direct, at M.", "At its size, the gap in r²SCAN is typically 20 to 40% too narrow, by our tests, and can be under half the real one."]}, "run_times": {"relaxation_and_ground_state": ["Our DFT code, r²SCAN single point, 4 runs (4 atoms): from 6 s (150 k-points) to 10 s (512 k-points) on 4 vCPUs (AMD EPYC), summing to 33 s.", "Our DFT code, r²SCAN relaxation (4 atoms, 216 k-points, 4 steps): 11 s on 4 vCPUs (AMD EPYC).", "Our DFT code, r²SCAN single point with band energies, 2 runs (4 atoms, 294 k-points): 8 s (bands at 14 k-points) and 13 s (bands at 162 k-points) on 4 vCPUs (AMD EPYC).", "Our DFT code, r²SCAN+SOC single point with band energies (4 atoms, 150 k-points, bands at 9 k-points): 13 s on 4 vCPUs (AMD EPYC).", "Together these used 5.2 vCPU-minutes."]}}